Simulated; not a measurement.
{"formula": "CsHg3F9", "space_group": "P6/mmm", "property": "electric field gradients and quadrupole couplings", "method": {"name": "r²SCAN", "program": "dft", "known_error": "These runs use's own PAW data, which differ from the ground state's."}, "notes": ["The gradients are for atoms at rest. Vzz is the tensor's principal value of largest size. A coupling is the size of eQVzz/h, for the isotope's tabulated quadrupole moment Q (Stone, IAEA, INDC(NDS)-0833, 2021). A site's number counts its element's sites in the structure's order.", "Spin–orbit coupling is left out, which can move the gradients at and beside Hg. In our tests it moved some heavy elements' by next to nothing, and Bi's in Bi₂Se₃ by over half.", "We haven't compared a gradient at Hg with measurement, so the known error doesn't cover it."], "caution": "Some of these results are doubtful; see the notes after them.", "structure": {"cell": {"a": 8.21, "c": 4.295}, "sites": [["Cs", "1a", 0, 0, 0], ["Hg", "3g", 0.5, 0, 0.5], ["F", "3f", 0.5, 0, 0], ["F", "6m", 0.1953, 0.3906, 0.5]], "relaxed_in": "r²SCAN", "starting_structure": "a calculated one from the Alexandria database"}, "values": {"sites": {"Cs": {"Vzz_1e21_V_per_m2": 3.12, "asymmetry": 0.0, "isotope": "133Cs", "quadrupole_coupling_size_MHz": 0.259, "highest_NQR_line_MHz": 0.055}, "Hg": {"Vzz_1e21_V_per_m2": -5.88, "asymmetry": 0.93, "Vzz_axis": "at right angles to c", "isotope": "201Hg", "quadrupole_coupling_size_MHz": 55.1, "highest_NQR_line_MHz": 31.3}, "F1": {"Vzz_1e21_V_per_m2": 23.5, "asymmetry": 0.01}, "F2": {"Vzz_1e21_V_per_m2": 17.1, "asymmetry": 0.24}}}, "ground_state": {"method": "r²SCAN", "program": "dft", "energy_above_hull_meV_per_atom": null, "magnetic_order": "none"}, "notes_on_the_results": {"notes": ["At Hg, a coarser mesh of k-points changes the gradient by 18%.", "At Cs, F1 and F2, a coarser mesh of k-points may change the gradient by up to a quarter, or by 0.04 × 10²¹ V/m² where it is small.", "Where the asymmetry is near 1, Vzz's sign and axis say little.", "The remaining notes are on the crystal's structure and ground state.", "By the formula's charges, there are holes on its Hg or its anions, which r²SCAN may spread too far. So the real crystal may have moments or a gap, as most other salts with such holes do in our calculations.", "We don't give the energy above the hull, which is in doubt."]}, "run_times": {"this_property": ["r²SCAN single point with electric field gradients (13 atoms, 960 k-points): 58 s on 4 vCPUs (Intel Xeon).", "r²SCAN single point with electric field gradients on a coarser k-mesh as a check (13 atoms, 432 k-points): 40 s on 4 vCPUs (Intel Xeon).", "Together these used 6.5 vCPU-minutes."]}}